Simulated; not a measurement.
{"formula": "CeO2", "space_group": "Fm-3m", "property": "point defect", "of": {"defect": "interstitial Zn"}, "method": {"name": "r²SCAN supercell at one k-point, searched from several starting structures in PBEsol, corrected for its size, and set against HSE06's band edges, with the energies of the states that are stable or nearly so from a larger supercell of 117 atoms", "program": "VASP 6.6.1, with our DFT code for the band edges and the permittivity, and pydefect 0.10.1 for the correction", "known_error": "This sort of defect wasn't checked systematically, but donors' levels deeper than 0.1 eV were 0.4 eV from measured ones on average, and anion vacancies' 0.6 eV; formation energies were 0.5 eV off for Schottky and Frenkel pairs, nearly all in halides, and a like calculation of neutral oxygen vacancies was 0.8 eV off; those tests had no larger supercell."}, "notes": ["Charges from +2 to 0 were calculated, in a supercell of 60 atoms whose images lie 10.2 Å apart. There, at one mean-value k-point, away from Γ, VASP relaxed four defect structures with PBEsol, and then, with r²SCAN, the best at each charge that the defect held. A relaxation stops, often at its first step in the second functional, once it is predicted to gain under 4 meV more in the first or 8 meV in the second, and that gain is counted. One that runs out of steps may have up to 50 meV left. The size correction (after Kumagai and Oba) uses a static permittivity of 29.", "Only its likeliest places were calculated, so a lower one may have been missed. Only the nearest neighbours are listed, so longer bonds may be left out. HSE06 often makes so wide a gap too narrow, by a few tenths of an eV or, in the widest, by over 2 eV, so levels may lie further from one edge or both than is given, and one just inside the true gap may be missed. The edges' error also passes into the formation energies of charged states, and of those with a shallow or localised carrier.", "The remaining notes are on the crystal's structure and ground state.", "The gap in r²SCAN is typically 20 to 30% too narrow, by our tests."], "caution": "Some of these results are doubtful; see the notes after them.", "structure": {"cell": {"a": 5.438}, "sites": [["Ce", "4a", 0, 0, 0], ["O", "8c", 0.25, 0.25, 0.25]], "relaxed_in": "r²SCAN", "starting_structure": "a measured one from the Crystallography Open Database"}, "values": {"host_band_gap_eV": 3.51, "stable_charges": [2, 1, 0], "further_charges_may_be_stable": true, "transition_levels": [{"charges": "+2/+1", "above_valence_band_eV": 3.08, "below_conduction_band_eV": 0.43, "kind": "electron localised at the defect"}, {"charges": "+1/0", "above_valence_band_eV": null, "below_conduction_band_eV": null}], "formation_energy_with_fermi_level_at_valence_band_top_eV": {"+2": -2.92, "+1": 0.16, "0": null}, "formation_energy_with_fermi_level_in_mid_gap_eV": 0.59, "growth_for_these_energies": {"favours_the_defect": "most", "chemical_potentials_from_elements_at_0_K_eV": {"Zn": -0.02}, "in_equilibrium_with": ["solid Ce₁₁O₂₀ from the Materials Project", "solid ZnO from the Materials Project"]}, "unpaired_electrons": {"+2": 0, "+1": 1}, "capture_of_a_carrier": {"charge_before": 1, "captures": "hole", "zero_phonon_line_eV": 3.08, "relaxation_energy_eV": 0.37, "mean_phonon_energy_meV": 65, "huang_rhys_factor": 5.6, "classical_barrier_to_nonradiative_capture_eV": 5.02, "emission_peak_if_radiative_eV": 2.71, "emission_width_at_300_K_eV": 0.39}}, "ground_state": {"method": "r²SCAN", "program": "our DFT code", "energy_above_hull_meV_per_atom": 0, "magnetic_order": "none"}, "notes_on_the_results": {"notes": ["Aligned by the mean electrostatic potential, HSE06's valence-band top lies 0.56 eV below r²SCAN's, and its conduction-band bottom 0.79 eV above r²SCAN's, whose gap is 2.16 eV with the supercell's settings. Unless it is said below, a deep level stays put while those edges move, so its depth changes by that edge's shift.", "With r²SCAN, VASP also relaxed the states that are stable or nearly so in a larger supercell, of 117 atoms whose images lie 12.8 Å apart, and corrected them likewise. That changed their energies by +0.02 eV at +2 and −0.03 eV at +1 with the electron trapped. The results include those changes, while the structures, the relaxation that follows a capture and any other state's energy are the first cell's. Counting from the valence-band top, the first cell alone gave (+2/+1) at 3.13 eV; (+1/0) not settled.", "At the level (+2/+1) the electron is localised on a single Ce (one with 8 O neighbours). Its energy is taken from the orbital that it fills, in the distorted cell with that orbital empty, since r²SCAN would spread it out, and moves with the conduction-band bottom from r²SCAN to HSE06. The level (+1/0) isn't given: a further electron may well be held like the one before it, but this method can't show how deeply. It isn't known whether the defect can turn negative.", "At a charge of +2, it has 8 O at 2.23 to 2.34 Å. At a charge of +1 the defect has the localised electron. 75% of its orbital is on one Ce. The Ce's 8 bonds to O, of 2.28 to 2.43 Å, lengthen by 0.04 Å.", "From its element at 0 K, whatever else that would form, it costs 0.02 eV less.", "At a charge of +1 the defect can capture a hole from the valence-band top, which frees 3.08 eV. The atoms then move, by 0.7 amu^½ Å in mass-weighted distance, and give 0.37 eV to phonons, so the emission peaks at 2.71 eV. Of that relaxation, 0.21 eV is the correction for the cell's size, mostly for the ions' polarisation beyond it. The motion and its forces are only those within the cell. By the forces that set off that motion, the phonons' mean energy is 65 meV, and so the Huang–Rhys factor is 5.6. That makes the band 0.36 eV wide at half its height in the cold, and 0.39 eV at 300 K. The two states' parabolas cross 5.0 eV up, which is the classical barrier to capture without light. Any error in HSE06's gap passes into these energies. Stiff modes rule the phonons' mean energy, so the Huang–Rhys factor is a lower bound. In our tests in GaN, this method's emission peaks were 0.15 to 0.9 eV too low.", "Much of the conduction-band bottom lies on Ce, whose 4f levels r²SCAN misplaces, so the defect's levels are less sure than usual.", "By this method an electron also traps itself in the perfect crystal, by 0.26 eV, so no more than the rest of its depth binds it to the defect.", "These numbers aren't settled, and are only for information. With the Fermi level at the valence-band top, the formation energy came out at 3.61 eV or less at a charge of 0. A bound isn't a run's energy, but that of the next charge with a weakly bound carrier added.", "O₂ is taken as no richer than at 1000 K and 1 bar, and all else is at 0 K. With the Fermi level less than 1.46 eV above the valence-band top its energy is below zero, so it would form until it had pushed the Fermi level back.", "The functionals r²SCAN, HSE06 and DD-RSH-CAM agree that this defect can turn positive (a donor level), and that it is stable at a charge of +2, +1 and 0. A level counts here however deep it is, and needn't dope the crystal. Further charges may be stable in each. The one level that can be compared is (+2/+1): r²SCAN, HSE06 and DD-RSH-CAM put it 88%, 85% and 63% of the way up their gaps, and differ by 25% of the gap. Levels that aren't settled in r²SCAN, HSE06 or DD-RSH-CAM are left out of this comparison, and the functionals may differ more on those. These results aren't independent: each hybrid starts from r²SCAN's structures and spins and tries no other charge, and r²SCAN takes HSE06's band edges.", "Across a series of dopants between the atoms in this crystal, r²SCAN, HSE06 and DD-RSH-CAM mostly agree on the trend of the levels that all three give as values. Among 6 dopants, 20 pairs of those levels have the same charges and lie at least 5% of the gap apart in some functional, and all three put 16 of these pairs in the same order. That leaves out any level that one of them doesn't settle, on which they may agree less."]}, "run_times": {"this_property": ["Our DFT code, r²SCAN single point (3 atoms, 6×6×6 k-mesh): 2 s on 4 vCPUs (AMD EPYC).", "Our DFT code, HSE06 single point with band energies (3 atoms, 6×6×6 k-mesh, bands at 4 k-points): 15 s on 16 vCPUs (AMD EPYC).", "Our DFT code, r²SCAN single point with band energies (3 atoms, 432 k-points, bands at 4 k-points): 3 s on 4 vCPUs (AMD EPYC).", "Our DFT code, r²SCAN DFPT Γ-point phonons, permittivity and Born charges with their ground state (3 atoms, 7×7×7 k-mesh, 8×8×8 k-mesh for the field's response in a reduced basis, 12×12×12 k-mesh for the sum of the electric susceptibility): 41 s on 4 vCPUs (AMD EPYC).", "pydefect, finite-size charge corrections, 11 runs: 1 to 3 s each on 4 vCPUs (AMD EPYC), summing to 24 s.", "Its runs, timed or not, include those on the perfect crystal, and any on an element, but not those behind its hull of competing phases."]}}